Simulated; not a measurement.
{"formula": "La3AlSn3", "space_group": "C2/m", "property": "relaxed structure and formation energy", "method": {"name": "r²SCAN", "program": "dft", "known_error": "On alloys and other crystals with few anions or none in our tests, it missed measured formation enthalpies by 0.05 eV per atom and volumes by 1.5% on average. Its competing phases and elements may have used any of our builds. Put on one zero, their energies agreed within 0.13 meV per atom in nine of ten, but about one magnetic run in fifty ended in another state."}, "notes": ["A learned potential took the relaxation's first steps, and DFT finished it. No distortion of lower symmetry was looked for, except any that an order of spins or orbitals brings, so the crystal may be unstable against one.", "The values with spin–orbit coupling rest on a further run, with no atom moved and the spins started along c. All the others leave it out.", "The hull is built from a list of measured and predicted phases of these elements, in the same method. Most of those were relaxed by a learned potential and then loosely by DFT, which in a few left the potential's cell as it was.", "The states at the Fermi level are averaged over about 0.1 eV.", "A label such as La1 counts that element's sites, in the structure's order.", "The formation energy is relative to double hcp La, fcc Al and grey Sn.", "Our list of phases has no other structure of this formula, so none was compared.", "r²SCAN puts grey tin, the reference for Sn, about 0.1 eV per atom too far below white tin, the metal (against the real difference in Mehl et al., arXiv:2010.07168). So a metal's formation energy can be about 0.1 eV too high for each Sn atom, as our fit to measured intermetallics also finds, with a wide scatter. That changes its energy above the hull only where elemental Sn is a competing phase."], "caution": "Some of these results are doubtful; see the notes after them.", "structure": {"cell": {"a": 12.01, "b": 4.692, "c": 15.531, "beta": 108.59}, "sites": [["La", "4i", 0.0148, 0, 0.3828], ["La", "4i", 0.1033, 0, 0.9215], ["La", "4i", 0.2346, 0, 0.2311], ["Al", "4i", 0.2739, 0, 0.6187], ["Sn", "4i", 0.3471, 0, 0.4553], ["Sn", "4i", 0.3793, 0, 0.9237], ["Sn", "4i", 0.4849, 0, 0.7686]], "relaxed_in": "r²SCAN", "before_relaxation": {"source": "a calculated one from the Alexandria database", "space_group": "C2/m", "cell": {"a": 11.973, "b": 4.68, "c": 15.533, "beta": 108.14}, "sites": [["La", "4i", 0.0157, 0, 0.382], ["La", "4i", 0.1041, 0, 0.9211], ["La", "4i", 0.2339, 0, 0.2311], ["Al", "4i", 0.2714, 0, 0.6221], ["Sn", "4i", 0.3499, 0, 0.4572], ["Sn", "4i", 0.381, 0, 0.924], ["Sn", "4i", 0.4874, 0, 0.7693]]}}, "values": {"formation_energy_eV_per_atom": -0.792, "energy_above_hull_meV_per_atom": 28, "cohesive_energy_eV_per_atom": 4.39, "band_gap_eV": 0.0, "states_at_fermi_level_per_eV_per_atom": 0.7, "unenhanced_sommerfeld_coefficient_mJ_per_K2_per_mol_of_atoms": 1.65, "density_g_per_cm3": 6.4, "volume_Å3_per_atom": 29.62, "magnetic_order": "ferromagnetic", "kind_of_order_is_decided_in_this_method": true, "net_moment_μB_per_formula_unit": 0.5, "formation_energy_with_spin_orbit_eV_per_atom": -0.796, "band_gap_with_spin_orbit_eV": 0.0, "states_at_fermi_level_with_spin_orbit_per_eV_per_atom": 0.69, "dimensions_of_bonding": 3, "is_polar": false, "nearest_neighbours_Å": {"Al–Sn": 2.81, "Sn–Sn": 3.06, "La–Sn": 3.3}, "neighbours": {"La1": "7 Sn at 3.32 to 3.79 Å, 3 Al at 3.46 Å and 1 La at 3.77 Å", "La2": "7 Sn (1 at 3.30, 4 at 3.32 and 2 at 3.58 Å) and 2 La at 3.99 Å", "La3": "6 Sn at 3.31 to 3.53 Å, 2 Al at 3.33 Å and 6 La at 3.99 to 4.23 Å", "Al": "4 Sn (2 at 2.81, 1 at 2.84 and 1 at 2.94 Å) and 5 La (2 at 3.33 and 3 at 3.46 Å)", "Sn1": "3 Al (2 at 2.81 and 1 at 2.94 Å), 6 La at 3.31 to 3.79 Å and 1 Sn at 3.49 Å", "Sn2": "2 Sn at 3.06 and 3.10 Å and 7 La at 3.30 to 3.58 Å", "Sn3": "1 Al at 2.84 Å, 1 Sn at 3.06 Å and 7 La (4 at 3.32, 1 at 3.37 and 2 at 3.53 Å)"}, "lowest_mixture_of_other_formulas": [{"formula": "LaSn", "space_group": "Cmcm", "share_of_atoms": 0.571, "formation_energy_eV_per_atom": -0.919, "structure_is_from": "the Materials Project"}, {"formula": "LaAlSn", "space_group": "I4_1md", "share_of_atoms": 0.429, "formation_energy_eV_per_atom": -0.687, "structure_is_by_analogy": true}], "energy_above_that_mixture_meV_per_atom": 28}, "notes_on_the_results": {"notes": ["The relaxed crystal is itself among the listed phases, one from Alexandria.", "DFT often gives a metal weak moments that the real one lacks, so this one's may not be real."]}, "run_times": {"relaxation_and_ground_state": ["The learned potential PET-MAD, first guess at the structure, which DFT may not use (14 atoms): 9 s on 4 vCPUs (AMD EPYC).", "r²SCAN single point (14 atoms, 25 k-points, spin-polarised): 37 s on 4 vCPUs (AMD EPYC).", "r²SCAN single point, 12 runs: from 10 s (14 atoms, 108 k-points, spin-polarised, light settings) to 84 s (14 atoms, 288 k-points, spin-polarised) on 16 vCPUs (AMD EPYC), summing to 6.7 min.", "r²SCAN relaxation, 2 runs (14 atoms, 108 k-points): 25 s (6 steps) and 2.5 min (spin-polarised, 7 steps) on 16 vCPUs (AMD EPYC).", "r²SCAN single point with band energies (14 atoms, 288 k-points, bands at 168 k-points, spin-polarised): 1.9 min on 16 vCPUs (AMD EPYC).", "r²SCAN single point with density of states (14 atoms, 54 k-points, 432-point k-mesh for the density of states, spin-polarised): 52 s on 16 vCPUs (AMD EPYC).", "r²SCAN+SOC single point with density of states (14 atoms, 54 k-points, 432-point k-mesh for the density of states): 2.2 min on 16 vCPUs (AMD EPYC).", "Together these used 3.9 vCPU-hours."]}}